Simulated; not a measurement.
{"formula": "In2Ti2O7", "space_group": "C2/m", "property": "point defect", "of": {"defect": "F on O's site", "site": ["O", "2c", 0, 0, 0.5]}, "method": {"name": "r²SCAN supercell at one k-point, searched from several starting structures in PBEsol, relaxed in VASP, given its energies by single points in our DFT code, corrected for its size, and set against HSE06's band edges", "program": "VASP 6.6.1 for the supercells' structures, with our DFT code for their energies, our DFT code for the band edges and the permittivity, and pydefect 0.10.1 for the correction", "known_error": "Twenty donors' levels were 0.15 eV from measured ones on average, but the seven deeper than 0.1 eV were 0.4 off and the worst 1.4; formation energies were 0.5 eV off for Schottky and Frenkel pairs, nearly all in halides, and a like calculation of neutral oxygen vacancies was 0.8 eV off. All those tests but the oxygen vacancies' had VASP's energies for the supercells, and not our DFT code's. The cells weren't relaxed again in our DFT code, which would usually change the energies only slightly. A capture's relaxation and emission peak are more sensitive to that."}, "notes": ["Only the nearest neighbours are listed, so longer bonds may be left out. In such a compound of Ti, HSE06's gap may be too wide as well as too narrow, and the levels' depths err with it. The edges' error also passes into the formation energies of charged states, and of those with a shallow or localised carrier.", "The remaining notes are on the crystal's structure and ground state.", "In a wide-gap oxide of Ti, V, Nb, Ta, Mo or W, the gap in r²SCAN is typically 0 to 15% below the measured edge of absorption, by our tests."], "caution": "Some of these results are doubtful; see the notes after them.", "structure": {"cell": {"a": 6.493, "b": 9.064, "c": 5.208, "beta": 100.72}, "sites": [["In", "4g", 0, 0.3117, 0], ["Ti", "4i", 0.2501, 0, 0.3994], ["O", "2c", 0, 0, 0.5], ["O", "4i", 0.429, 0, 0.7271], ["O", "8j", 0.2322, 0.1699, 0.2062]], "relaxed_in": "r²SCAN", "starting_structure": "a calculated one, made by putting other elements into a structure from the Materials Project or the Crystallography Open Database and relaxing it with the learned potential PET-OMat"}, "values": {"host_band_gap_eV": 4.86, "stable_charges": [1, 0], "further_charges_may_be_stable": true, "transition_levels": [{"charges": "+1/0", "above_valence_band_eV": 3.93, "below_conduction_band_eV": 0.93, "kind": "electron localised at the defect"}], "formation_energy_with_fermi_level_at_valence_band_top_eV": {"+1": -3.16, "0": 0.77}, "formation_energy_with_fermi_level_in_mid_gap_eV": -0.73, "growth_for_these_energies": {"favours_the_defect": "most", "chemical_potentials_from_elements_at_0_K_eV": {"F": -3.82, "O": -3.07}, "in_equilibrium_with": ["the phases into which the crystal would decompose, in its place", "solid In₂O₃ from the Materials Project", "solid InO from Alexandria", "solid InOF from the Materials Project"]}, "unpaired_electrons": {"+1": 0, "0": 1}, "capture_of_a_carrier": {"charge_before": 0, "captures": "hole", "zero_phonon_line_eV": 3.93, "relaxation_energy_eV": 0.85, "mean_phonon_energy_meV": 82, "huang_rhys_factor": 10.4, "classical_barrier_to_nonradiative_capture_eV": 2.81, "emission_peak_if_radiative_eV": 3.08, "emission_width_at_300_K_eV": 0.65}}, "ground_state": {"method": "r²SCAN", "program": "our DFT code", "energy_above_hull_meV_per_atom": 33, "magnetic_order": "none"}, "notes_on_the_results": {"notes": ["Charges from +1 to −1 were calculated, in a supercell of 66 atoms whose images lie 10.4 Å apart. There, at one mean-value k-point, away from Γ, VASP relaxed eleven defect structures with PBEsol, and then, with r²SCAN, the best at each charge that the defect held. A relaxation stops, often at its first step in the second functional, once it is predicted to gain under 4 meV more in the first or 8 meV in the second, and that gain is counted. One that runs out of steps may have up to 50 meV left. The size correction (after Kumagai and Oba) uses a static permittivity of 10.6 to 18.1 by axis. Of three sites it is on the one that is lowest at a charge of +1, by 0.12 and 0.25 eV in PBEsol. Its other charges were started only there, and on another site its levels may differ.", "Aligned by the mean electrostatic potential, HSE06's valence-band top lies 0.67 eV below r²SCAN's, and its conduction-band bottom 0.39 eV above r²SCAN's, whose gap is 3.80 eV with the supercell's settings. Unless it is said below, a deep level stays put while those edges move, so its depth changes by that edge's shift.", "The formation energies and levels are from single points in our DFT code with r²SCAN, at the same k-point, on the structures that VASP relaxed: the perfect cell's and the defect's at charges of +1 and 0, and also as the trapped electron distorts it. The elements' energies are our DFT code's too, as the chemical potentials are. The structures, the spins, the orbitals that decide which states count and the relaxation that follows a capture are VASP's. So are r²SCAN's own gap and band edges above, and the energy by which the perfect crystal traps a carrier, which therefore compares only roughly with the energies here.", "At the level (+1/0) the electron is localised on a single Ti (one with 1 F and 4 O neighbours). Its energy is taken from the orbital that it fills, in the distorted cell with that orbital empty, since r²SCAN would spread it out, and moves with the conduction-band bottom from r²SCAN to HSE06. It isn't known whether the defect can turn negative, since no starting structure put a second electron into the first one's distortion.", "At a charge of +1, it has 2 Ti at 1.95 Å, where O had 2 Ti at 1.80 Å. At a charge of 0 the defect has the localised electron. 84% of its orbital is on one Ti. The Ti's 4 bonds to O, of 1.81 to 2.08 Å, lengthen by between 0.04 and 0.09 Å, and its bond to F, of 1.94 Å, lengthens by 0.04 Å.", "These energies put the crystal 33 meV per atom above its competing phases of other formulas, so it is taken as level with them, which narrows the chemical potentials' range or fixes them.", "At a charge of 0 the defect can capture a hole from the valence-band top, which frees 3.93 eV. The atoms then move, by 1.3 amu^½ Å in mass-weighted distance, and give 0.85 eV to phonons, so the emission peaks at 3.08 eV. Of that relaxation, 0.31 eV is the correction for the cell's size, mostly for the ions' polarisation beyond it. The motion and its forces are only those within the cell. By the forces that set off that motion, the phonons' mean energy is 82 meV, and so the Huang–Rhys factor is 10. That makes the band 0.62 eV wide at half its height in the cold, and 0.65 eV at 300 K. The two states' parabolas cross 2.8 eV up, which is the classical barrier to capture without light. Any error in HSE06's gap passes into these energies. Stiff modes rule the phonons' mean energy, so the Huang–Rhys factor is a lower bound. The hole is taken from its band's edge, though by this method it first traps itself in this crystal, by 0.47 eV, which would lower the zero-phonon line by as much. In our tests in GaN, this method's emission peaks were 0.15 to 0.9 eV too low.", "At a charge of −1 the extra electrons spread widely from each of the search's usual starting structures that settled in PBEsol, whose conduction band lies too low. So three distorted starting structures were relaxed again at a k-point where that band lies 0.09 eV higher. None gave a settled structure with those electrons localised in the gap. A DX centre isn't ruled out.", "By this method an electron also traps itself in the perfect crystal, by 0.29 eV, so no more than the rest of its depth binds it to the defect.", "F₂ and O₂ are taken as no richer than at 1000 K and 1 bar, and all else is at 0 K. With the Fermi level less than 3.16 eV above the valence-band top its energy is below zero, so it would form until it had pushed the Fermi level back."]}, "run_times": {"this_property": ["Our DFT code, r²SCAN single point (11 atoms, 64 k-points): 7 s on 4 vCPUs (AMD EPYC).", "Our DFT code, HSE06 single point with band energies (11 atoms, 36 k-points, bands at 5 k-points): 35 s on 16 vCPUs (AMD EPYC).", "Our DFT code, r²SCAN single point with band energies (11 atoms, 144 k-points, bands at 4 k-points): 9 s on 4 vCPUs (AMD EPYC).", "Our DFT code, r²SCAN DFPT Γ-point phonons, permittivity and Born charges with their ground state (11 atoms, 64 k-points, further k-points of its own for the field's response): 20 s on 16 vCPUs (AMD EPYC).", "pydefect, finite-size charge corrections, 14 runs: 2 to 3 s each on 4 vCPUs (AMD EPYC), summing to 30 s.", "Our DFT code, r²SCAN single point, 4 runs (66 atoms, 1 k-point): from 16 s (charged cell) to 66 s on 4 vCPUs (Intel Xeon), summing to 2.5 min.", "Our DFT code, r²SCAN single point with band energies (11 atoms, 144 k-points, bands at 16 k-points): 15 s on 4 vCPUs (Intel Xeon).", "Its runs, timed or not, include those on the perfect crystal, and any on an element, but not those behind its hull of competing phases."]}}